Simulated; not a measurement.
{"formula": "Fe3VSb2(PO4)6", "space_group": "P1", "property": "Bader charges", "method": {"name": "r²SCAN+U (U = 2.5 eV on Fe and 1 eV on V), with Bader's analysis of the density", "program": "our DFT code", "known_error": "In our tests on over 100 crystals, our DFT code's and VASP's mean charges of an element differed by 0.01 e in the median, and by about 0.3 e at most, in perchlorates, where our DFT code's match a calculation with all the electrons."}, "notes": ["Sites are numbered by element in the order of the structure's list, and are given only where an element's atoms differ by 0.05 e or more.", "A Bader charge is not an oxidation state: in a salt it's usually smaller, and in an alloy it also counts how the atoms share the space.", "Our own script averages the atoms' charges, and gives any maximum of the density on a bond between two like atoms of a non-metal or metalloid to those atoms.", "The values leave out spin–orbit coupling.", "The remaining notes are on the crystal's structure and ground state.", "In our tests on oxides, the gap in r²SCAN with a U missed measured ones by 0.5 eV on average, and was about as often too wide as too narrow.", "r²SCAN+U can choose the wrong magnetic order, or give one to a crystal that really has none.", "With a U, an order of the d orbitals can distort a crystal far more than it really does."], "caution": "The crystal's structure or ground state is in some doubt; see the notes after the results.", "structure": {"cell": {"a": 8.583, "b": 8.584, "c": 8.904, "alpha": 118.64, "beta": 90.01, "gamma": 119.92}, "sites": [["Fe", "1a", 0, 0, 0], ["Fe", "1a", 0.1973, 0.3945, 0.5919], ["Fe", "1a", 0.4995, 0.0005, 0.4991], ["V", "1a", 0.6976, 0.3959, 0.0941], ["Sb", "1a", 0.3618, 0.7253, 0.0853], ["Sb", "1a", 0.8626, 0.7263, 0.5877], ["P", "1a", 0.0946, 0.8971, 0.2809], ["P", "1a", 0.3005, 0.8934, 0.7777], ["P", "1a", 0.3825, 0.4769, 0.2777], ["P", "1a", 0.5939, 0.4781, 0.7793], ["P", "1a", 0.8011, 0.1836, 0.2773], ["P", "1a", 0.884, 0.1864, 0.7798], ["O", "1a", 0.0688, 0.8929, 0.1089], ["O", "1a", 0.0711, 0.3363, 0.7692], ["O", "1a", 0.1111, 0.8875, 0.7842], ["O", "1a", 0.1515, 0.1054, 0.4522], ["O", "1a", 0.2139, 0.2849, 0.1076], ["O", "1a", 0.2605, 0.6938, 0.7659], ["O", "1a", 0.2673, 0.873, 0.2842], ["O", "1a", 0.3248, 0.885, 0.6048], ["O", "1a", 0.349, 0.4965, 0.4503], ["O", "1a", 0.4121, 0.6781, 0.2823], ["O", "1a", 0.433, 0.5051, 0.7712], ["O", "1a", 0.4576, 0.0946, 0.9476], ["O", "1a", 0.5602, 0.2815, 0.6063], ["O", "1a", 0.5638, 0.4877, 0.2648], ["O", "1a", 0.6049, 0.0175, 0.2832], ["O", "1a", 0.6434, 0.4917, 0.9499], ["O", "1a", 0.7201, 0.0483, 0.6077], ["O", "1a", 0.7754, 0.6735, 0.7852], ["O", "1a", 0.7794, 0.344, 0.2677], ["O", "1a", 0.8206, 0.0366, 0.105], ["O", "1a", 0.8518, 0.3105, 0.9515], ["O", "1a", 0.8973, 0.0097, 0.785], ["O", "1a", 0.926, 0.7067, 0.2723], ["O", "1a", 0.9541, 0.2983, 0.4477]], "relaxed_in": "r²SCAN+U (U = 2.5 eV on Fe and 1 eV on V)", "starting_structure": "a calculated one from the Materials Project"}, "values": {"mean_charges_e": {"Fe": 2.06, "V": 2.12, "Sb": 2.1, "P": 3.89, "O": -1.49}, "charges_of_unlike_sites_e": {"Fe1": 2.03, "Fe2": 2.11, "Fe3": 2.03, "O1": -1.49, "O2": -1.51, "O3": -1.46, "O4": -1.52, "O5": -1.49, "O6": -1.51, "O7": -1.46, "O8": -1.49, "O9": -1.52, "O10": -1.46, "O11": -1.51, "O12": -1.53, "O13": -1.49, "O14": -1.5, "O15": -1.46, "O16": -1.51, "O17": -1.49, "O18": -1.46, "O19": -1.51, "O20": -1.49, "O21": -1.51, "O22": -1.46, "O23": -1.52, "O24": -1.52}, "mean_basin_volumes_Å3": {"Fe": 7.7, "V": 8.0, "Sb": 20.3, "P": 2.8, "O": 15.7}}, "ground_state": {"method": "r²SCAN+U", "program": "our DFT code", "energy_above_hull_meV_per_atom": 41, "magnetic_order": "ferrimagnetic"}, "notes_on_the_results": {"notes": ["The remaining notes are on the crystal's structure and ground state.", "The crystal's structure is within 0.1 Å of space group R3.", "The crystal's relaxation began in space group R3 with 36 atoms in the primitive cell, and didn't keep that symmetry."]}, "run_times": {"this_property": ["Our DFT code, r²SCAN+U single point with Bader charges (36 atoms, 108 k-points, spin-polarised): 3.2 min on 16 vCPUs (AMD EPYC)."]}}